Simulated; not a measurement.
{"formula": "ScCu2Ga3", "space_group": "Immm", "property": "optical response and colour of a metal", "method": {"name": "r²SCAN", "program": "dft", "known_error": "In our tests on 21 metals, its reflectance near 633 nm missed the measured one by 4 percentage points in the median, but by 19 to 28 in copper, TiN and AuAl₂, and in an earlier test by 38 in VN."}, "notes": ["The spectrum is that of independent particles, without local fields or spin–orbit coupling. The free electrons' damping isn't calculated, but taken as 0.1 eV. The transitions between bands are smeared by 0.1 eV, and their lifetimes, which would smooth peaks and dips, are left out.", "A reflectance is a flat surface's at normal incidence, and the colour is that of its mirror reflection in daylight. They and ε are means over polarisations. The film is free-standing and has that mean ε, and the sunlight is AM1.5G. The sphere is far smaller than the wavelength, and a value for a range is a mean over photon energy.", "r²SCAN puts the filled d bands of Cu too high, so any transitions from them begin too low, in a true metal by some tenths of an eV.", "The lowest plasmon is taken as the first energy at which ε₁ rises through zero with an ε₂ under 2, or under 5 if that zero is sharp. The strongest peak of energy loss can lie far higher. Over 8 eV ε₁ often grazes zero, so the plasmon can be many eV wide, and another zero could have counted. Its energy hasn't been tested against measurement."], "structure": {"cell": {"a": 4.045, "b": 7.377, "c": 12.544}, "sites": [["Sc", "4i", 0, 0, 0.3732], ["Cu", "4g", 0, 0.3406, 0], ["Cu", "4j", 0.5, 0, 0.1964], ["Ga", "4h", 0, 0.3356, 0.5], ["Ga", "8l", 0, 0.2047, 0.1736]], "relaxed_in": "r²SCAN", "starting_structure": "a calculated one from the Alexandria database"}, "values": {"unscreened_plasma_energy_of_free_electrons_eV": 4.13, "least_unscreened_plasma_energy_over_polarisations_eV": 3.27, "polarisation_of_plasmon_and_onset": "along a", "lowest_plasmon_eV": 14.54, "interband_onset_eV": null, "reflectance_percent": {"450 nm": 62, "550 nm": 62, "633 nm": 63, "650 nm": 64}, "permittivity_at_633_nm": {"ε1": -5.9, "ε2": 29}, "interband_ε2": {"0.5 eV": 64, "0.75 eV": 45, "1 eV": 38, "1.25 eV": 40, "1.5 eV": 39, "2 eV": 28, "3 eV": 16, "5 eV": 8.3}, "plasmonic_quality_−ε1/ε2_at_633_nm": 0.2, "colour_CIELAB": {"L*": 83, "a*": 1, "b*": 1, "C*": 1}, "sunlight_absorbed_by_an_opaque_piece_percent": 36, "daylight_through_a_10_nm_film_percent": 16, "width_of_hyperbolic_range_eV": 0.0, "absorption_of_a_small_sphere_in_water_um2_per_um3": {"400 to 700 nm": 12, "700 to 1350 nm": 3.7}, "mean_interband_ε2_from_800_to_2500_nm": 43}, "ground_state": {"method": "r²SCAN", "program": "dft", "energy_above_hull_meV_per_atom": 62, "magnetic_order": "none"}, "notes_on_the_results": {"notes": ["The free electrons' plasma energy is 4.13 eV (4.9 along a, 3.3 along b and 4.1 along c). The plasmon is given for light polarised along a, where the crystal conducts best. That polarisation's ε₁ first rises through zero at 1.20 eV, but with an ε₂ of 28 that is too damped to count as a plasmon. The lowest zero that is sharp, or has little loss, is the plasmon at 14.54 eV.", "For light polarised along a, the ε₂ of the transitions between bands is already over 1 at 0.3 eV, the lowest energy that is looked at, so no onset is given. A clear window, in which it stays under 1 just above the plasmon, is looked for only where the plasmon lies under 5 eV.", "At 633 nm, depending on the polarisation, it reflects 64% along a, 62% along b and 64% along c, a contrast of 2 points.", "The absorption of a small sphere of it in water has no strong, clear peak between 0.5 and 5 eV, but rises to 64 μm² per μm³ by 5 eV. The sphere's plasmon needs ε₁ near −3.5 and a small ε₂.", "From 0.62 eV to 1.19 eV, ε₁ is negative for one polarisation and positive for another, and that is the widest of several such stretches. But to count as hyperbolic it has to be larger in size than ε₂ in both, and no such range is 0.05 eV wide. Within that stretch it comes nearest at 1.06 eV, where ε is −8.0 + 29i along a, 11 + 40i along b and 5.1 + 47i along c."]}, "run_times": {"this_property": ["r²SCAN single point with independent-particle optics (12 atoms, 324 k-points, 162-point k-mesh for the optics, 156 bands, k·p interpolation between the k-points): 80 s on 4 vCPUs (AMD EPYC)."]}}